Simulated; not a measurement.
{"formula": "BaCe(AsO4)2", "space_group": "P-3", "property": "band gap", "method": {"name": "HSE06, without phonons or spin–orbit coupling, but for the values that name the coupling", "program": "dft", "known_error": "In our three tests on gaps that end in an empty f level, HSE06 without spin–orbit coupling lay 0 to 1.1 eV above the measured optical gap."}, "notes": ["The change that spin–orbit coupling makes to the gap is from HSE06 made self-consistent with it."], "values": {"band_gap_eV": 3.39, "gap_type": "direct", "valence_top_at": "Γ", "conduction_bottom_at": "Γ", "least_direct_gap_eV": 3.39, "band_gap_with_spin_orbit_eV": 3.25, "gap_type_with_spin_orbit": "indirect, but nearly direct", "conduction_bottom_with_spin_orbit_at": "L", "least_direct_gap_with_spin_orbit_eV": 3.26}, "structure": {"cell": {"a": 5.458, "c": 7.854}, "sites": [["Ba", "1a", 0, 0, 0], ["Ce", "1b", 0, 0, 0.5], ["As", "2d", "1/3", "2/3", 0.2355], ["O", "2d", "1/3", "2/3", 0.0249], ["O", "6g", 0.0938, 0.3429, 0.3122]], "relaxed_in": "r²SCAN", "starting_structure": "a calculated one from the Alexandria database"}, "ground_state": {"method": "r²SCAN", "program": "dft", "energy_above_hull_meV_per_atom": 35, "band_gap_eV": 1.81, "magnetic_order": "none"}, "notes_on_the_results": {"notes": ["The conduction bands are as low at L, to within 0.01 eV."]}, "run_times": {"this_property": ["HSE06 single point with band energies (12 atoms, 48 k-points, bands at 4 k-points): 2.0 min on 16 vCPUs (Intel Xeon).", "r²SCAN+SOC single point with band energies (12 atoms, 36 k-points, with a search for the band edges over many further k-points): 8 s on 16 vCPUs (Intel Xeon).", "HSE06+SOC single point with band energies (12 atoms, 48 k-points, bands at 1 k-point): 4.7 min on 16 vCPUs (Intel Xeon).", "Together these used 1.8 vCPU-hours."]}}